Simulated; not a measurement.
{"formula": "YSbS3", "space_group": "P2_1/m", "property": "point defect", "of": {"defect": "S on Sb's site"}, "method": {"name": "r²SCAN+rVV10 supercell at one k-point, searched from several starting structures in PBEsol, corrected for its size, and set against HSE06's band edges", "program": "VASP 6.6.1, with our DFT code for the band edges and the permittivity, and pydefect 0.10.1 for the correction"}, "notes": ["Charges from +1 to −1 were calculated, in a supercell of 50 atoms whose images lie 11.0 Å apart. There, at one mean-value k-point, away from Γ, VASP relaxed eleven defect structures with PBEsol, and then, with r²SCAN+rVV10, the best at each charge that the defect held. A relaxation stops, often at its first step in the second functional, once it is predicted to gain under 4 meV more in the first or 8 meV in the second, and that gain is counted. One that runs out of steps may have up to 50 meV left. The size correction (after Kumagai and Oba) uses a static permittivity of 14 to 41 by axis.", "Only the nearest neighbours are listed, so longer bonds may be left out.", "The remaining notes are on the crystal's structure and ground state.", "Without spin–orbit coupling, a narrow gap in r²SCAN+rVV10 of a compound of Sb, Te, Hg or Tl can be too wide as well as too narrow."], "caution": "Some of these results are doubtful; see the notes after them.", "structure": {"cell": {"a": 7.529, "b": 3.992, "c": 7.664, "beta": 94.54}, "sites": [["Y", "2e", 0.0853, 0.25, 0.241], ["Sb", "2e", 0.4096, 0.25, 0.8234], ["S", "2e", 0.1298, 0.25, 0.6258], ["S", "2e", 0.462, 0.25, 0.3345], ["S", "2e", 0.8115, 0.25, 0.9727]], "relaxed_in": "r²SCAN+rVV10", "starting_structure": "a calculated one from the Alexandria database"}, "values": {"host_band_gap_eV": 1.38, "stable_charges": [1, -1], "transition_levels": [{"charges": "+1/-1", "above_valence_band_eV": 0.38, "below_conduction_band_eV": 1.0}], "formation_energy_with_fermi_level_at_valence_band_top_eV": {"+1": 1.0, "0": 1.68, "-1": 1.76}, "formation_energy_with_fermi_level_in_mid_gap_eV": 1.07, "growth_for_these_energies": {"favours_the_defect": "most", "chemical_potentials_from_elements_at_0_K_eV": {"S": -0.09, "Sb": -0.67}, "in_equilibrium_with": ["the phases into which the crystal would decompose, in its place", "solid Sb₂S₃ from the Materials Project", "solid Y₂S₃ from the Materials Project", "solid YS₂ (structure by analogy)"]}, "opposite_growth": {"chemical_potentials_from_elements_at_0_K_eV": {"S": -0.53, "Sb": 0.0}, "in_equilibrium_with": ["the phases into which the crystal would decompose, in its place", "elemental Sb", "solid Sb₂S₃ from the Materials Project"], "adds_to_formation_energy_eV": 1.12}, "capture_of_a_carrier": {"charge_before": 1, "captures": "electron", "zero_phonon_line_eV": 0.71, "relaxation_energy_eV": 0.75, "mean_phonon_energy_meV": 18, "huang_rhys_factor": 42.2, "classical_barrier_to_nonradiative_capture_eV": 0.0, "emission_peak_if_radiative_eV": null, "emission_width_at_300_K_eV": null}}, "ground_state": {"method": "r²SCAN+rVV10", "program": "our DFT code", "energy_above_hull_meV_per_atom": 32, "magnetic_order": "none"}, "notes_on_the_results": {"notes": ["Aligned by the mean electrostatic potential, HSE06's valence-band top lies 0.24 eV below r²SCAN+rVV10's, and its conduction-band bottom 0.18 eV above r²SCAN+rVV10's, whose gap is 0.96 eV with the supercell's settings. These values leave out spin–orbit coupling, which narrows the ground state's gap by 0.02 eV. Unless it is said below, a deep level stays put while those edges move, so its depth changes by that edge's shift.", "The level (+1/−1) takes more than one electron at once (negative U), and there the charge 0 lies 0.30 eV higher.", "At a charge of +1, it has 3 S at 2.07 to 2.14 Å, where Sb had 3 S at 2.49 to 2.56 Å, and lies 0.4 Å off the site. At a charge of −1, it has 2 S at 2.04 to 2.10 Å, where Sb had 3 S at 2.49 to 2.56 Å (of which 1 S is now 3.06 Å away), and lies 0.6 Å off the site.", "These energies put the crystal 32 meV per atom above its competing phases of other formulas, so it is taken as level with them, which narrows the chemical potentials' range or fixes them.", "At a charge of +1 the defect can capture an electron from the conduction-band bottom, which frees 0.71 eV. The atoms then move, by 4.6 amu^½ Å in mass-weighted distance, and give 0.75 eV to phonons, which is more than that, so it gives off no light. Of that relaxation, 0.10 eV is the correction for the cell's size, mostly for the ions' polarisation beyond it. The motion and its forces are only those within the cell. By the forces that set off that motion, the phonons' mean energy is 18 meV, and so the Huang–Rhys factor is 42. The two states' parabolas cross 0.00 eV up, which is the classical barrier to capture without light. Any error in HSE06's gap passes into these energies. This capture is at the level (+1/0), 0.68 eV above the valence-band top and 0.71 eV below the conduction-band bottom. That isn't among the levels above, since the state at a charge of 0 misses being stable by 0.30 eV where it comes nearest. In that state, with one unpaired electron and 51% of the atoms' spin on two S, it has 3 S at 2.08 to 2.34 Å, where Sb had 3 S at 2.49 to 2.56 Å, and lies 0.5 Å off the site. Stiff modes rule the phonons' mean energy, so the Huang–Rhys factor is a lower bound. In our tests in GaN, this method's emission peaks were 0.15 to 0.9 eV too low.", "The remaining notes are on the crystal's structure and ground state.", "The crystal's relaxation moved far from the starting structure.", "The crystal's strongest bonds, judged by their lengths, formed layers before its relaxation, and now form a three-dimensional network."], "on_the_method": {"known_error": "This sort of defect wasn't checked systematically, but donors' levels deeper than 0.1 eV were 0.4 eV from measured ones on average, and anion vacancies' 0.6 eV; formation energies were 0.5 eV off for Schottky and Frenkel pairs, nearly all in halides, and a like calculation of neutral oxygen vacancies was 0.8 eV off."}}, "run_times": {"this_property": ["Our DFT code, r²SCAN single point, 2 runs (10 atoms): 9 s (40 k-points) and 15 s (168 k-points) on 4 vCPUs (AMD EPYC).", "Our DFT code, r²SCAN single point with band energies (10 atoms, 40 k-points, bands at 93 k-points): 6 s on 16 vCPUs (AMD EPYC).", "Our DFT code, r²SCAN single point with band energies (10 atoms, 40 k-points, bands at 11 k-points): 7 s on 4 vCPUs (AMD EPYC).", "Our DFT code, HSE06 single point with band energies (10 atoms, 72 k-points, bands at 1 k-point): 77 s on 16 vCPUs (Intel Xeon).", "Our DFT code, r²SCAN single point with band energies (10 atoms, 96 k-points, bands at 4 k-points): 10 s on 4 vCPUs (Intel Xeon).", "Our DFT code, r²SCAN DFPT Γ-point phonons, permittivity and Born charges with their ground state (10 atoms, 90 k-points, further k-points of its own for the field's response): 66 s on 16 vCPUs (Intel Xeon).", "pydefect, finite-size charge corrections, 11 runs: 2 s each on 4 vCPUs, summing to 22 s.", "Its runs, timed or not, include those on the perfect crystal, and any on an element, but not those behind its hull of competing phases."]}}